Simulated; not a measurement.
{"formula": "Sr2Ag2ZrS5", "space_group": "C2/m", "property": "Seebeck coefficient against doping and temperature", "of": {"carriers": "electrons"}, "method": {"name": "Boltzmann equation at a constant relaxation time, on HSE06's bands with spin–orbit coupling, as our own script fitted them to its levels and r²SCAN's", "program": "The DFT code and BoltzTraP2 26.3.1", "known_error": "In our tests on 16 doped crystals with gaps under 1 eV in r²SCAN, it missed 66 measured coefficients by 20 μV/K in the median, and nine in ten by under 70. Our checks add no k-points between the lines that a note describes, so a value can occasionally be off by several times what they show, above all where many bands cross near an edge, as in a supercell."}, "notes": ["Each mass is that of one parabolic band with as many electrons and the same conductivity or Seebeck coefficient.", "While one sign of carrier conducts, the coefficient depends on how the relaxation time changes with energy, and not on its length. The second set of values has scattering in proportion to the density of states, which in doped crystals missed measurements by more, nearly always falling short, and sometimes had the wrong sign.", "The highest power factor is sought among the dopings of 10¹⁷ to 10²¹ per cm³ that give the coefficient the carriers' own sign, and leave the Fermi level within 0.5 eV of the gap.", "Doping only moves the Fermi level in the static crystal's bands, which is crude at 10²¹ per cm³. Phonon drag and polarons are left out, and whether the crystal can be so doped or so heated isn't calculated.", "The remaining notes are on the crystal's structure and ground state.", "r²SCAN puts Cu's and Ag's filled d levels too high, so such a compound's gap is typically 0.6 to 1.1 eV too narrow, and can close."], "caution": "Some of these results are doubtful; see the notes after them.", "values": {"net_doping_per_cm3": [1e+18, 1e+19, 1e+20, 1e+21], "seebeck_coefficient_microvolt_per_K": {"300 K": [-473, -280, -117, -23], "600 K": [-567, -370, -181, -41], "900 K": [-608, -416, -222, -57]}, "seebeck_coefficient_with_scattering_by_density_of_states_microvolt_per_K": {"300 K": [-410, -219, -80, -11], "600 K": [-514, -318, -144, -36], "900 K": [-565, -374, -186, -56]}, "seebeck_coefficient_by_axis_microvolt_per_K": {"best conducting": {"300 K": [-480, -287, -122, -27], "600 K": [-574, -377, -188, -47], "900 K": [-618, -424, -230, -64]}, "second": {"300 K": [-460, -267, -104, 15], "600 K": [-547, -350, -162, 14], "900 K": [-582, -388, -192, 7]}, "third": {"300 K": [-431, -236, -53, null], "600 K": [-496, -297, -102, null], "900 K": [-467, -334, -138, null]}}, "conductivity_over_relaxation_time_1e18_per_ohm_m_s": {"300 K": [0.051, 0.51, 4.8, 34], "600 K": [0.047, 0.47, 4.5, 34], "900 K": [0.044, 0.43, 4.2, 33]}, "conductivity_over_relaxation_time_by_axis_1e18_per_ohm_m_s": {"best conducting": {"300 K": [0.11, 1.1, 11, 92], "600 K": [0.11, 1.1, 11, 91], "900 K": [0.11, 1.0, 10, 89]}, "second": {"300 K": [0.034, 0.34, 2.9, 11], "600 K": [0.028, 0.28, 2.5, 9.7], "900 K": [0.023, 0.23, 2.1, 8.9]}, "third": {"300 K": [0.0077, 0.073, 0.44, null], "600 K": [0.0044, 0.043, 0.3, null], "900 K": [0.003, 0.028, 0.22, null]}}, "undoped_seebeck_coefficient_microvolt_per_K": {"600 K": -111, "900 K": -151}, "undoped_seebeck_coefficient_with_scattering_by_density_of_states_microvolt_per_K": {"600 K": 16, "900 K": -108}, "undoped_seebeck_coefficient_by_axis_microvolt_per_K": {"best conducting": {"600 K": -282, "900 K": -295}, "second": {"600 K": 350, "900 K": 222}, "third": {"600 K": 96, "900 K": 142}}, "undoped_conductivity_over_relaxation_time_1e18_per_ohm_m_s": {"600 K": 6.5e-05, "900 K": 0.0049}, "undoped_conductivity_over_relaxation_time_by_axis_1e18_per_ohm_m_s": {"best conducting": {"600 K": 0.00013, "900 K": 0.01}, "second": {"600 K": 3.9e-05, "900 K": 0.0027}, "third": {"600 K": 2.3e-05, "900 K": 0.0017}}, "undoped_carriers_of_each_sign_per_cm3": {"600 K": 760000000000000.0, "900 K": 6.6e+16}, "fermi_level_above_the_conduction_band_bottom_eV": {"300 K": [-0.07, -0.01, 0.08, 0.38], "600 K": [-0.21, -0.09, 0.05, 0.37], "900 K": [-0.37, -0.19, 0.01, 0.37]}, "conductivity_mass_in_electron_masses": {"300 K": [0.55, 0.56, 0.59, 0.82], "600 K": [0.6, 0.6, 0.63, 0.84], "900 K": [0.65, 0.65, 0.67, 0.86]}, "seebeck_mass_in_electron_masses": {"300 K": [0.85, 0.87, 0.94, 0.75], "600 K": [0.88, 0.88, 0.88, 0.69], "900 K": [0.85, 0.85, 0.83, 0.65]}, "highest_power_factor_over_relaxation_time_1e10_W_per_m_K2_s": {"300 K": 6.5, "600 K": 15, "900 K": 23}, "doping_at_that_power_factor_per_cm3": {"300 K": 8e+19, "600 K": 1e+20, "900 K": 2e+20}, "seebeck_coefficient_at_that_power_factor_microvolt_per_K": {"300 K": -128, "600 K": -158, "900 K": -164}, "gap_of_these_bands_eV": 1.16}, "structure": {"cell": {"a": 13.024, "b": 3.895, "c": 10.285, "beta": 120.18}, "sites": [["Ag", "4i", 0.3496, 0, 0.5842], ["Sr", "4i", 0.1546, 0, 0.7418], ["Zr", "2a", 0, 0, 0], ["S", "2d", 0, 0.5, 0.5], ["S", "4i", 0.1716, 0, 0.2697], ["S", "4i", 0.3933, 0, 0.0571]], "relaxed_in": "r²SCAN", "starting_structure": "a calculated one, made by putting other elements into a structure from the Materials Project or the Crystallography Open Database and relaxing it with the learned potential PET-OMat"}, "ground_state": {"method": "r²SCAN", "program": "dft", "energy_above_hull_meV_per_atom": 13, "magnetic_order": "none"}, "notes_on_the_results": {"notes": ["The bands are r²SCAN's, corrected by a fit to HSE06's own levels at 41 k-points. Near the edges the fit misses a point that is left out of it by about 3 meV, on average.", "The bands have a gap of 1.16 eV, against a gap of 0.61 eV in r²SCAN with spin–orbit coupling.", "Within 0.3 eV of their bottom, the conduction bands have minima at the zone-boundary point k = (1, 0, 0) (one valley). Here k is in the reciprocal axes of the conventional cell. Valleys with a barrier of under 15 meV between them count as one. Where two bands cross, the interpolation can make the crossing look like a valley.", "The sums count the calculated bands' states within 1.2 eV of the band edges, with BoltzTraP2's limit on the Fermi function's argument (fd._FD_XMAX) set to 60. For the second set, our script finds the mean squared velocity at each energy in bins of 0.005 meV, on up to eight randomly shifted k-meshes.", "BoltzTraP2 interpolated the bands from 539 k-points that symmetry leaves distinct, and misses further points near the edges by about 1 meV. The crystal's lattice planes lie up to 8.9 Å apart, so each k-point near a band edge was put on a line of 12 across the zone, at right angles to those planes. As a check, the sums were repeated with lines of half as many, and with a Fourier series that is smoother from one line to the next, each time with other random shifts. That changes the given tables of Seebeck coefficients and conductivities by 3% or less, with a coefficient's size taken as at least 86 μV/K and at most 500. The values along an axis are null wherever it conducts under 2% as well as the best, since the fit's errors of a few meV can exceed the bands' own dispersion along it.", "The undoped values hang on the gap, and the coefficient above all on the assumption that electrons and holes have the same relaxation time. At 600 K the two sets disagree even in its sign, so the bands alone don't settle it. At 600 and 900 K they hold only for a perfect crystal, since a real one's defects can outnumber so few carriers. At 300 K so few carriers cross the gap that they aren't given.", "The values without an axis are for grains of all orientations side by side. In so low a symmetry the axes are the conductivity's principal ones, which are found anew at each doping and temperature. It can conduct under 5% as well along the third as it does at best, so the coefficient there is of little use, and a few carriers of the other sign can set it."]}, "run_times": {"this_property": ["r²SCAN+SOC single point with band energies, 5 runs (10 atoms, 108 k-points): from 17 s (bands at 11 k-points) to 56 s (bands at 96 k-points) on 16 vCPUs (Intel Xeon), summing to 2.8 min.", "Gaussian-process model of a hybrid's correction to the bands, 3 runs: 1 s each on 4 vCPUs (AMD EPYC), summing to 3 s.", "HSE06+SOC single point with band energies, 2 runs (10 atoms, 24 k-points, light settings): 90 s (bands at 12 k-points) and 1.8 min (bands at 18 k-points) on 16 vCPUs (Intel Xeon).", "r²SCAN+SOC single point with band energies, 2 runs (10 atoms, 108 k-points, bands at 140 k-points): 83 to 91 s each on 16 vCPUs (Intel Xeon).", "BoltzTraP2, band interpolation and Boltzmann transport, 3 runs (10 atoms, 7 bands): from 11 s to 16 s (both of those: 539 irreducible k-points) on 4 vCPUs (AMD EPYC), summing to 42 s.", "BoltzTraP2, band interpolation and search for valleys (10 atoms, 7 bands, 265 irreducible k-points): 3 s on 4 vCPUs (AMD EPYC).", "Together these used 2.4 vCPU-hours."]}}